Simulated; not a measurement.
{"formula": "C5H4O4", "space_group": "Cmcm", "property": "effective masses", "method": {"name": "r²SCAN+rVV10 without spin–orbit coupling or phonons, as the bare bands' conductivity masses, averaged over each edge's carriers at 300 K", "program": "The DFT code and BoltzTraP2 26.3.1"}, "notes": ["A carrier's mass is the harmonic mean over directions.", "The distance to the next band is the least at one k-point, among the states within 0.1 eV of the edge.", "A density-of-states mass gives the effective density of states at 300 K, and can lie under the conductivity mass where a band isn't parabolic.", "Coordinates of k are in the reciprocal axes of the conventional cell.", "The remaining notes are on the crystal's structure and ground state.", "In a crystal of molecules, the gap in r²SCAN+rVV10 was typically 35 to 45% narrower than by G₀W₀ in our tests."], "caution": "Some of these results are doubtful; see the notes after them.", "values": {"electron_mass_mₑ": 4.9, "electron_masses_by_direction_mₑ": {"along b": 4.2, "along a": 4.9, "along c": 5.8}, "electron_density_of_states_mass_mₑ": 4.2, "effective_density_of_conduction_states_at_300_K_per_cm3": 2.2e+20, "conduction_bottom_at": "zone-boundary point k = (1, 0, 0)", "distance_to_the_next_conduction_band_eV": 0.08, "hole_mass_mₑ": 3.2, "hole_masses_by_direction_mₑ": {"along a": 2.2, "along b": 2.2, "along c": 21}, "hole_density_of_states_mass_mₑ": 4.3, "effective_density_of_valence_states_at_300_K_per_cm3": 2.3e+20, "valence_top_at": "zone-boundary point k = (1, 0, 0)", "distance_to_the_next_valence_band_eV": 0.0}, "structure": {"cell": {"a": 9.674, "b": 8.931, "c": 5.89}, "sites": [["C", "4c", 0, 0.1846, 0.25], ["C", "8f", 0, 0.3357, 0.126], ["C", "8g", 0.1209, 0.0881, 0.25], ["H", "16h", 0.0955, 0.3582, 0.0364], ["O", "8g", 0.076, 0.9405, 0.25], ["O", "8g", 0.2428, 0.1114, 0.25]], "relaxed_in": "r²SCAN+rVV10", "starting_structure": "a measured one from the Crystallography Open Database"}, "ground_state": {"method": "r²SCAN+rVV10", "program": "dft", "energy_above_hull_meV_per_atom": 450, "magnetic_order": "none"}, "notes_on_the_results": {"notes": ["The remaining notes are on the crystal's structure and ground state.", "Its volume ends 6% smaller than in the measured structure from which it began. The calculation leaves out thermal and zero-point expansion."], "on_the_method": {"known_error": "We have no test on crystals of molecules or on bands as narrow as its electrons' and holes', whose masses depend strongly on the functional, and whose real carriers often hop as small polarons."}}, "run_times": {"this_property": ["r²SCAN+rVV10 single point with band energies, 4 runs (26 atoms, 36 k-points): from 9 s (bands at 45 k-points) to 28 s (bands at 193 k-points) on 16 vCPUs, summing to 87 s.", "r²SCAN+rVV10 single point with band energies (26 atoms, 36 k-points, bands at 14 k-points): 15 s on 4 vCPUs (Intel Xeon).", "BoltzTraP2, band interpolation and Boltzmann transport (26 atoms, 6 bands, 228 irreducible k-points): 5 s on 4 vCPUs (AMD EPYC).", "Together these used 25 vCPU-minutes."]}}